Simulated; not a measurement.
{"material": "amorphous ScTaO₄ on GaN", "family": "amorphous insulators on GaN and silicon carbide", "design": {"channel": "GaN", "host": "Sc", "guest": "Ta", "share": 0.5, "nitrogen": 0}, "what": "band alignment of amorphous ScTaO₄ on GaN(0001)", "method": "The line-up is the mean of 10 stacks in r²SCAN, and the insulator's edges are the median of 6 vibrating cells in dielectric-dependent PBE0. All were quenched with the learned potential PET-MAD. The channel's edges are HSE06's, with spin–orbit coupling. The code is our DFT code, but for the channel's lattice and spin–orbit shift and the permittivity, which are VASP's. The interfaces are abrupt, with no interlayer. A stack has a gap if r²SCAN gives it over 0.3 eV at its one k-point. The others are averaged in, and the barriers are unsound if they are the majority. The optical permittivity is from r²SCAN in VASP.", "check_against_measurements": {"summary": "Barriers for holes were compared with 18 photoemission values from three groups, mostly of simple oxides on GaN. A change of insulator within one group's values was 0.63 eV off, against 1.03 eV for predicting no change, but among the metal oxides alone it was hardly better than predicting no change. Barriers for electrons failed the same check (1.6 eV off, no better than no change), and oxynitrides, the interface's own dipole and the other properties are unchecked.", "properties": {"barrier for holes": {"bar": "missed, with an error in a change of 0.63 eV, where 0.5 was allowed and predicting no change gives 1.03", "least_change_taken_as_resolved": "0.65 eV"}}, "failed": {"barrier for electrons": "an error in a change of 1.63 eV, against a bar of 0.50 and 1.60 for predicting no change"}}, "known_limit": "Against 12 measured cases on GaN and SiC, ten of this method's conduction edges were within about 0.8 eV, as often high as low. MgO's was about 3 eV too low, and that of an oxide of Al and Ti 1.5 eV too high. So a change in the barrier for electrons between insulators was no better than predicting none.", "caveats": ["By our own rule, a cell is partly crystallised if its cations' strongest Bragg peak is over half a perfect crystal's. Glassy ones have 0.15 to 0.4 of it, and some lie between.", "The hybrid's gaps of these glasses can miss those of real films by about 2 eV either way. Silica's is 9.9 eV against a measured 8.9 (Afanas'ev and Stesmans, 2000), and MgO's barriers on GaN are 2.3 eV for holes and 0.1 for electrons, against a measured 1.2 and 2.8 (Supardan and colleagues, 2019)."], "against_photoemission": "This very pair wasn't compared. In the check's Ta₂O₅ on GaN, the insulator's conduction edge over the channel's valence edge is 0.78 eV above one group's measured value, and the barrier for holes is 0.44 eV above one group's measured value. This design may miss by another amount.", "percent_of_stacks_with_a_gap": 100.0, "channel_gap_ev": 3.154, "values": {"electron_barrier_ev": 1.578, "hole_barrier_ev": 1.013, "insulator_gap_ev": 5.745, "density_g_cm3": 5.611, "optical_permittivity": 3.879}, "standard_errors_of_sampling": {"electron_barrier_ev": 0.104, "hole_barrier_ev": 0.096, "insulator_gap_ev": 0.099, "density_g_cm3": 0.058, "optical_permittivity": 0.041}, "partly_crystallised_but_counted_with_the_rest": {"stacks": "0 of 10", "cells_of_the_glass": "0 of 6"}, "definitions": "The barrier for holes is the channel's valence edge less the insulator's, and that for electrons is the insulator's conduction edge less the channel's. By our own rule, the glass's valence edge passes over one filled level for every 20 anions, which in oxides usually puts it 0.2 to 0.7 eV under the highest, and with nitrogen can put it further. Its conduction edge passes over up to as many empty levels that are spread over fewer than ten atoms.", "run_times": ["r²SCAN and HSE06 on the channel's crystal in our DFT code (4 atoms): 11 s on 16 vCPUs (Intel Xeon).", "melt, quench and vibrations of the glass with PET-MAD, 6 runs (102 atoms): 1,487 to 1,581 s each on 4 vCPUs (AMD EPYC).", "r²SCAN relaxation of the glass in our DFT code, 6 runs (102 atoms): 207 to 460 s each on 16 vCPUs (AMD EPYC).", "levels of the glass in our DFT code, once with HSE06 and twice with dielectric-dependent PBE0, 6 runs (102 atoms): 228 to 411 s each on 16 vCPUs (AMD EPYC).", "melt and quench of the insulator on the channel with PET-MAD, 10 runs (285 atoms): 631 to 4,311 s each on 16 vCPUs (AMD EPYC, Intel Xeon).", "r²SCAN relaxation of the stack in our DFT code, 10 runs (375 atoms): 412 to 736 s each on 16 vCPUs (AMD EPYC, Intel Xeon)."]}